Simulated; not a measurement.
{"formula": "Ba2Al2Sb3", "space_group": "C2/m", "property": "electric field gradients and quadrupole couplings", "method": {"name": "r²SCAN+rVV10", "program": "dft", "known_error": "In our tests on 74 crystals, 83 quadrupole couplings of various elements lay typically 10% from the measured ones, and within 25% four times in five, though small ones can be far off."}, "notes": ["The gradients are for atoms at rest. Vzz is the tensor's principal value of largest size. A coupling is the size of eQVzz/h, for the isotope's tabulated quadrupole moment Q (Stone, IAEA, INDC(NDS)-0833, 2021). A site's number counts its element's sites in the structure's order.", "Spin–orbit coupling is left out, which can move the gradients at and beside Sb. In our tests it moved some heavy elements' by next to nothing, and Bi's in Bi₂Se₃ by over half."], "caution": "Some of these results are doubtful; see the notes after them.", "structure": {"cell": {"a": 17.322, "b": 4.631, "c": 13.981, "beta": 124.26}, "sites": [["Ba", "4i", 0.1004, 0, 0.466], ["Ba", "4i", 0.2421, 0, 0.8511], ["Al", "4i", 0.0937, 0, 0.1644], ["Al", "4i", 0.4578, 0, 0.191], ["Sb", "4i", 0.0932, 0, 0.9482], ["Sb", "4i", 0.3522, 0, 0.7015], ["Sb", "4i", 0.4123, 0, 0.3416]], "relaxed_in": "r²SCAN+rVV10", "starting_structure": "a calculated one from the Open Quantum Materials Database"}, "values": {"sites": {"Ba1": {"Vzz_1e21_V_per_m2": -0.92, "asymmetry": 0.24, "isotope": "137Ba", "quadrupole_coupling_size_MHz": 5.24, "highest_NQR_line_MHz": 2.64}, "Ba2": {"Vzz_1e21_V_per_m2": 3.78, "asymmetry": 0.04, "isotope": "137Ba", "quadrupole_coupling_size_MHz": 21.6, "highest_NQR_line_MHz": 10.8}, "Al1": {"Vzz_1e21_V_per_m2": -0.48, "asymmetry": 0.98, "isotope": "27Al", "quadrupole_coupling_size_MHz": 1.71, "highest_NQR_line_MHz": 0.454}, "Al2": {"Vzz_1e21_V_per_m2": -1.32, "asymmetry": 0.24, "isotope": "27Al", "quadrupole_coupling_size_MHz": 4.7, "highest_NQR_line_MHz": 1.39}, "Sb1": {"Vzz_1e21_V_per_m2": -14.3, "asymmetry": 0.29, "Vzz_axis": "towards a neighbouring Al", "isotope": "121Sb", "quadrupole_coupling_size_MHz": 188, "highest_NQR_line_MHz": 55.4}, "Sb2": {"Vzz_1e21_V_per_m2": 10.7, "asymmetry": 0.29, "Vzz_axis": "along b", "isotope": "121Sb", "quadrupole_coupling_size_MHz": 141, "highest_NQR_line_MHz": 41.6}, "Sb3": {"Vzz_1e21_V_per_m2": 20.8, "asymmetry": 0.32, "Vzz_axis": "along c (towards a neighbouring Al)", "isotope": "121Sb", "quadrupole_coupling_size_MHz": 273, "highest_NQR_line_MHz": 80.2}}}, "ground_state": {"method": "r²SCAN+rVV10", "program": "dft", "energy_above_hull_meV_per_atom": 81, "magnetic_order": "none"}, "notes_on_the_results": {"notes": ["By Löwdin's projections, Sb1's p orbital along the axis of Vzz holds 1.28 electrons, and the two across it 1.17 each on average; Sb2's p orbital along the axis of Vzz holds 1.15 electrons, and the two across it 1.29 each on average; Sb3's p orbital along the axis of Vzz holds 1.11 electrons, and the two across it 1.35 each on average. These counts move charge from anions to cations, so they compare only between sites with like neighbours, and to about 0.03 electron. In our tests such counts followed large changes of a gradient, but not always those of about 10%.", "At Ba1, Ba2, Al1 and Al2, a coarser mesh of k-points may change the gradient by up to a quarter, or by 0.04 × 10²¹ V/m² where it is small.", "Where the asymmetry is near 1, Vzz's sign and axis say little."]}, "run_times": {"this_property": ["r²SCAN+rVV10 single point with electric field gradients, 2 runs (14 atoms): 19 s (225 k-points) and 26 s (450 k-points) on 16 vCPUs (AMD EPYC).", "r²SCAN+rVV10 single point (14 atoms, 225 k-points): 25 s on 16 vCPUs (AMD EPYC).", "Together these used 19 vCPU-minutes."]}}